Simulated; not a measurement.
{"series": "Conductors on both sides of 7 atomic planes of N-terminated WC-type TaN(0001)", "what_changes": "the conductor, and with it the match of the lattices", "about": "These values are gathered from the members' own records, and the series may have further members that aren't given here. A pair of members is compared in the methods that have both. The methods disagree on it if two put it in opposite orders, each by more than any stated margin, and it's otherwise too close to tell if one is within that margin. Signs are counted likewise. A percentage is null where the mean size is within the margin. Agreement between methods doesn't show that they're right.", "quantities": [{"quantity": "the specific resistance at 300 K, in fΩ m²", "methods_and_checks": ["Landauer transmission at zero bias between perfect leads, by plane-wave DFT, with every method on one structure. The value is 1/G − (1/G₁ + 1/G₂)/2, where G₁ and G₂ are the ballistic conductances of the two leads alone. This method missed its lab check. On sharp joins of 27 pairs of elemental metals, the main method differed from the resistances measured in cold, mostly sputtered multilayers by a factor of 1.8 on average, with 16 too high, and several off by over threefold. A magnet counted by a quarter of the sum of its two spins' resistances. Without the 4 pairs that mix most in those samples the mean factor was 1.6. Where two pairs' measurements differ by over 75%, it ordered them rightly 83% of the time. Through a layer of h-BN it was many orders of magnitude under the one measurement, whose transferred sheet may not have been in clean contact. We found no usable measurement for a conducting liner, a residue or a compound's join."], "members": [{"member": "Cu(111)", "note": "4:3:4 cells of Cu:TaN:Cu, with their closest rows of metal atoms 30° apart and strains of up to 0.4%. Other forms, in r²SCAN: 5.79 (0.04 J/m² higher).", "r²SCAN": 5.81, "PBEsol": 4.98, "LAK": 7.13}, {"member": "Ir(111)", "note": "16:13:16 cells of Ir:TaN:Ir, with their closest rows of metal atoms 14° apart and strains of up to 1.8%. Other forms, in r²SCAN: 12.1 (0.00 J/m² higher).", "r²SCAN": 12.4, "PBEsol": 10.8, "LAK": 13.3}, {"member": "Mo(110)", "note": "15:14:15 cells of Mo:TaN:Mo, with their closest rows of metal atoms 0° apart and strains of up to 0.9%.", "r²SCAN": 22.7, "PBEsol": 17.2, "LAK": 30.2}, {"member": "Rh(111)", "note": "16:13:16 cells of Rh:TaN:Rh, with their closest rows of metal atoms 14° apart and strains of up to 1.0%. Other forms, in r²SCAN: 9.4 (0.01 J/m² higher).", "r²SCAN": 9.06, "PBEsol": 8.14, "LAK": 9.44}, {"member": "Ru(0001)", "note": "16:13:16 cells of Ru:TaN:Ru, with their closest rows of metal atoms 14° apart and strains of up to 1.4%. Other forms, in r²SCAN: 10.8 (0.03 J/m² higher).", "r²SCAN": 9.84, "PBEsol": 8.56, "LAK": 10.6}], "agreement": {"margin": 0.02, "all methods": {"on_each_member's_sign": {"agree": 5, "disagree": 0}, "on_each_pair's_order": {"agree": 10, "disagree": 0}}, "PBEsol against r²SCAN": {"on_each_member's_sign": {"agree": 5, "disagree": 0}, "on_each_pair's_order": {"agree": 10, "disagree": 0}, "mean_difference": -2.03, "mean_absolute_difference_as_percent_of_the_mean_size": 16.9, "mean_absolute_difference_in_changes_between_members_as_percent_of_their_mean_size": 27.0}, "LAK against r²SCAN": {"on_each_member's_sign": {"agree": 5, "disagree": 0}, "on_each_pair's_order": {"agree": 10, "disagree": 0}, "mean_difference": 2.17, "mean_absolute_difference_as_percent_of_the_mean_size": 18.2, "mean_absolute_difference_in_changes_between_members_as_percent_of_their_mean_size": 39.9}}}, {"quantity": "the work of adhesion (the least, where several interfaces were parted), in J/m²", "methods_and_checks": ["Plane-wave DFT, at 0 K, with the other methods as single points. Works of adhesion missed our lab check, on 12 similar pairs, nearly all with Cu. Clean cells at 0 K differed from the measurements, most of which were made hot, by 99% of their size on average (10 too high)."], "members": [{"member": "Cu(111)", "note": "4:3:4 cells of Cu:TaN:Cu, with their closest rows of metal atoms 30° apart and strains of up to 0.4%.", "r²SCAN": 2.37, "PBEsol": 2.5, "RPBE": 1.2}, {"member": "Ir(111)", "note": "16:13:16 cells of Ir:TaN:Ir, with their closest rows of metal atoms 14° apart and strains of up to 1.8%.", "r²SCAN": 2.23, "PBEsol": 2.42, "RPBE": 1.42}, {"member": "Mo(110)", "note": "15:14:15 cells of Mo:TaN:Mo, with their closest rows of metal atoms 0° apart and strains of up to 0.9%.", "r²SCAN": 5.26, "PBEsol": 5.69, "RPBE": 4.18}, {"member": "Rh(111)", "note": "16:13:16 cells of Rh:TaN:Rh, with their closest rows of metal atoms 14° apart and strains of up to 1.0%.", "r²SCAN": 2.54, "PBEsol": 2.84, "RPBE": 1.59}, {"member": "Ru(0001)", "note": "16:13:16 cells of Ru:TaN:Ru, with their closest rows of metal atoms 14° apart and strains of up to 1.4%.", "r²SCAN": 3.12, "PBEsol": 3.45, "RPBE": 2.17}], "agreement": {"margin": 0.05, "all methods": {"on_each_member's_sign": {"agree": 5, "disagree": 0}, "on_each_pair's_order": {"agree": 9, "disagree": 1}}, "PBEsol against r²SCAN": {"on_each_member's_sign": {"agree": 5, "disagree": 0}, "on_each_pair's_order": {"agree": 10, "disagree": 0}, "mean_difference": 0.276, "mean_absolute_difference_as_percent_of_the_mean_size": 8.9, "mean_absolute_difference_in_changes_between_members_as_percent_of_their_mean_size": 10.9}, "RPBE against r²SCAN": {"on_each_member's_sign": {"agree": 5, "disagree": 0}, "on_each_pair's_order": {"agree": 9, "disagree": 1}, "mean_difference": -0.992, "mean_absolute_difference_as_percent_of_the_mean_size": 32.0, "mean_absolute_difference_in_changes_between_members_as_percent_of_their_mean_size": 12.5}}}]}